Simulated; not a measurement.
{"formula": "ZrNiIrZn", "space_group": "I-4m2", "property": "optical response and colour of a metal", "method": {"name": "r²SCAN", "program": "dft", "known_error": "In our tests on 21 metals, its reflectance near 633 nm missed the measured one by 4 percentage points in the median, but by 19 to 28 in copper, TiN and AuAl₂, and in an earlier test by 38 in VN."}, "notes": ["The spectrum is that of independent particles, without local fields or spin–orbit coupling. The free electrons' damping isn't calculated, but taken as 0.1 eV. The transitions between bands are smeared by 0.1 eV, and their lifetimes, which would smooth peaks and dips, are left out.", "A reflectance is a flat surface's at normal incidence, and the colour is that of its mirror reflection in daylight. They and ε are means over polarisations. The film is free-standing and has that mean ε, and the sunlight is AM1.5G. The sphere is far smaller than the wavelength, and a value for a range is a mean over photon energy.", "The lowest plasmon is taken as the first energy at which ε₁ rises through zero with an ε₂ under 2, or under 5 if that zero is sharp. The strongest peak of energy loss can lie far higher. Over 8 eV ε₁ often grazes zero, so the plasmon can be many eV wide, and another zero could have counted. Its energy hasn't been tested against measurement."], "structure": {"cell": {"a": 4.088, "c": 7.114}, "sites": [["Zr", "2a", 0, 0, 0], ["Ni", "2c", 0, 0.5, 0.25], ["Ir", "2d", 0, 0.5, 0.75], ["Zn", "2b", 0, 0, 0.5]], "relaxed_in": "r²SCAN", "starting_structure": "a calculated one from the Alexandria database"}, "values": {"unscreened_plasma_energy_of_free_electrons_eV": 4.68, "least_unscreened_plasma_energy_over_polarisations_eV": 2.51, "polarisation_of_plasmon_and_onset": "along c", "lowest_plasmon_eV": 15.43, "interband_onset_eV": null, "reflectance_percent": {"450 nm": 48, "550 nm": 52, "633 nm": 55, "650 nm": 56}, "permittivity_at_633_nm": {"ε1": -0.38, "ε2": 22}, "interband_ε2": {"0.5 eV": 26, "0.75 eV": 34, "1 eV": 33, "1.25 eV": 27, "1.5 eV": 26, "2 eV": 21, "3 eV": 18, "5 eV": 14}, "plasmonic_quality_−ε1/ε2_at_633_nm": 0.02, "colour_CIELAB": {"L*": 77, "a*": 2, "b*": 3, "C*": 3}, "sunlight_absorbed_by_an_opaque_piece_percent": 42, "daylight_through_a_10_nm_film_percent": 23, "width_of_hyperbolic_range_eV": 0.0, "absorption_of_a_small_sphere_in_water_um2_per_um3": {"400 to 700 nm": 13, "700 to 1350 nm": 4.6}, "mean_interband_ε2_from_800_to_2500_nm": 29}, "ground_state": {"method": "r²SCAN", "program": "dft", "energy_above_hull_meV_per_atom": 67, "magnetic_order": "none"}, "notes_on_the_results": {"notes": ["The free electrons' plasma energy is 4.68 eV (2.5 across c and 7.3 along c). The plasmon is given for light polarised along c, where the crystal conducts best. That polarisation's ε₁ first rises through zero at 2.00 eV, but with an ε₂ of 12 that is too damped to count as a plasmon. The lowest zero that is sharp, or has little loss, is the plasmon at 15.43 eV.", "Up to 8 eV, the mean ε₂ of the transitions between bands has a local peak of 37 at 0.9 eV. For light polarised along c, the ε₂ of the transitions between bands is already over 1 at 0.3 eV, the lowest energy that is looked at, so no onset is given. A clear window, in which it stays under 1 just above the plasmon, is looked for only where the plasmon lies under 5 eV.", "At 633 nm, by axis, ε is −0.12 + 27i across c and −0.91 + 12i along c. Depending on the polarisation, it reflects 59% across c and 47% along c, a contrast of 11 points by the unrounded values.", "The absorption of a small sphere of it in water has no strong, clear peak between 0.5 and 5 eV, but rises to 39 μm² per μm³ by 5 eV. The sphere's plasmon needs ε₁ near −3.5 and a small ε₂.", "From 0.3 eV, the lowest energy that is looked at, to 1.90 eV, ε₁ is negative for one polarisation and positive for another, and that is the widest of several such stretches. But to count as hyperbolic it has to be larger in size than ε₂ in both, and no such range is 0.05 eV wide. Within that stretch it comes nearest at 0.64 eV, where ε is 31 + 35i across c and −96 + 33i along c."]}, "run_times": {"this_property": ["r²SCAN single point with independent-particle optics (4 atoms, 972 k-points, 486-point k-mesh for the optics, 64 bands, k·p interpolation between the k-points): 26 s on 4 vCPUs (AMD EPYC)."]}}